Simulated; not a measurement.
{"formula": "RbBS2", "space_group": "R-3c", "property": "lattice thermal conductivity", "of": {"temperature_K": 300}, "method": {"name": "the phonons' Boltzmann equation with three-phonon, four-phonon and isotope scattering, and wave-like tunnelling between branches, on forces from r²SCAN+rVV10", "program": "The DFT code, phono3py 4.13 and FourPhonon 1.3, with our own scripts for the force constants", "known_error": "In our tests near 300 K, some in PBEsol, crystals that were too anharmonic for this method or had imaginary modes came out at 0.3 to 4 times the measured value."}, "notes": ["An element's sites are numbered in the order in which the structure lists them.", "Wavevectors q are in the reciprocal axes of the conventional cell. After ≡ comes the shortest equivalent one.", "The remaining notes are on the crystal's structure and ground state.", "The gap in r²SCAN+rVV10 is typically 20 to 30% too narrow, by our tests."], "caution": "Some of these results are doubtful; see the notes after them.", "structure": {"cell": {"a": 15.908, "c": 8.702}, "sites": [["Rb", "18e", 0.4472, 0, 0.25], ["B", "18e", 0.1132, 0, 0.25], ["S", "18e", 0.2246, 0, 0.25], ["S", "18e", 0.8828, 0, 0.25]], "relaxed_in": "r²SCAN+rVV10", "starting_structure": "a measured one from the Crystallography Open Database"}, "values": {"conductivity_W_per_m_K": null}, "ground_state": {"method": "r²SCAN+rVV10", "program": "dft", "energy_above_hull_meV_per_atom": 0, "magnetic_order": "none"}, "notes_on_the_results": {"notes": ["The conductivity isn't settled, since the calculation gives its phonons a mean width of 27.9% of their frequencies, counting none as over 100%, which is too wide for the method, whose limit is 8%. That width may be the method's error, since the crystal has stiff bonds, with phonons up to 945 cm⁻¹, and where such bonds swing, as in a molecular ion, this method can overstate four-phonon scattering. Without four-phonon scattering, whose calculated rates are unsure once they are so high, the mean width would be 5.2%. The fitted force constants give no imaginary phonon.", "The solution itself came to 0.31 W/(m K), as a mean over directions. That and the figures below may be far off, and count as no values. In our tests, crystals that were too anharmonic mostly came out at 0.4 to 0.9 times their measured conductivities, but CuI at 4 times. The force constants were fitted to the forces in 58 randomly displaced supercells, with Born charges found by perturbation theory with r²SCAN.", "By direction, the solution came to 0.40 W/(m K) in the plane of a and b, and 0.13 along c.", "The heat capacity is 1.25 MJ/(m³ K). In displacements as large as classical thermal motion's, the cubic forces are 18% of the harmonic ones. The strongest bonds set that figure, which says little of a loosely held atom. Over all the modes, most of which carry little heat, the phonons' widths are on average 27.9% of their frequencies, and would be 5.2% without four-phonon scattering. Four-phonon collisions make 60% of the scattering of those that carry the heat.", "Half of the heat is carried by phonons below 58 cm⁻¹, and nine tenths below 115, in a spectrum that reaches 945 and whose widest gap runs from 479 to 783. Half is carried by free paths of over 0.50 nm, in modes that hold 4.1% of the heat capacity. Half is carried by phonons that are faster than 1.0 km/s, and half by those that live longer than 0.55 ps. These medians follow whichever modes still carry the heat, so more scattering can raise them. Those figures are of the mean over directions. In the worst one, half of the heat is carried by modes that hold 2.2% of the heat capacity, and the carriers' velocities have a median component that way of 0.89 km/s, and their lifetimes a median of 0.61 ps. In the best, those are 1.7%, 0.74 km/s and 0.52 ps.", "By frequency, in steps of 20 cm⁻¹ from zero, the shares of the heat are 13, 16, 22, 17, 8, 14 and 4%, with 4% above 140. By branch, counted from the lowest at each wavevector, the first 6 carry 4, 12, 3, 10, 2 and 1%, and the other 66 together 69%.", "These are the 8 modes with the largest shares of the heat on this mesh of 189 wavevectors, each with its number of equivalent wavevectors, its frequency, speed and lifetime, and their joint share: branch 4 at q = (1/3, 0, 0), ×6, 29 cm⁻¹, 3.0 km/s, 0.90 ps, 8.1%; branch 2 at q = (1/3, 0, 1/7), ×6, 18 cm⁻¹, 1.7 km/s, 1.5 ps, 3.7%; branch 2 at q = (1/3, 0, 0), ×6, 14 cm⁻¹, 1.7 km/s, 0.92 ps, 2.6%; branch 2 at q = (0, 1/3, 1/7), ×6, 14 cm⁻¹, 1.4 km/s, 1.6 ps, 2.5%; branch 10 at q = (0, 2/3, 1/7), ×6, 53 cm⁻¹, 1.5 km/s, 1.4 ps, 1.6%; branch 2 at q = (0, 0, 1/7), ×2, 7 cm⁻¹, 1.3 km/s, 2.9 ps, 1.1%; branch 1 at q = (0, 0, 1/7), ×2, 7 cm⁻¹, 1.3 km/s, 2.9 ps, 1.1%; branch 10 at q = (1/3, 2/3, 1/7), ×6, 54 cm⁻¹, 1.4 km/s, 0.98 ps, 1.1%. The modes nearest Γ also stand for the longer waves that the mesh misses, so their shares, and those of the lowest frequencies, depend on the mesh. The four-phonon rates are sampled at random, so the lifetime and share of a mode that is scattered mostly that way can be far off.", "It would be 55% higher without four-phonon scattering, the same with one isotope of each element, and 1% higher by relaxation times. Tunnelling between modes gives 86% of it, or 0.27 W/(m K), which is left out of the shares of the heat above. In grains of 100 nm, whose walls scatter every phonon, it is 0.31 W/(m K), or 100% as much. That includes 0.27 W/(m K) of tunnelling, which was calculated again with the walls' scattering added to the modes' widths. Of the heat in those grains, tunnelling aside, half is carried below 58 cm⁻¹ and nine tenths below 115, and the lowest three branches carry 18%. With tunnelling, the conductivity within such a grain is 0.39 W/(m K) along a, 0.39 along b and 0.13 along c. Tunnelling isn't calculated again for the mean values without four-phonon scattering and with one isotope of each element, but is held at 0.27 W/(m K).", "By the fitted force constants, the lowest optical mode at Γ is 21 cm⁻¹, with 55% of its kinetic energy on S (48% on S2), 35% on Rb and 11% on B; and the lowest mode of the waves that double the cell, at q = (0, 1/2, 1) ≡ (1/2, 1/2, 0), is 17 cm⁻¹, with 56% of its kinetic energy on S (41% on S2 and 15% on S1) and 40% on Rb. Under 40 cm⁻¹ the fit can be off by tens of cm⁻¹, and can hide a weak instability. A mode can be low because its atoms are heavy, so these shares needn't show which atom is held most loosely.", "At 300 K its phonons are strongly damped. Heat then also shifts their frequencies, which is left out, and can change the value by a third or more. The widths and the four-phonon share may be too high, and the conductivity too low, since the crystal has stiff bonds, with phonons up to 945 cm⁻¹, and where such bonds swing, as in a molecular ion, this method can overstate four-phonon scattering.", "In its harmonic spectrum, by frozen waves, a mode at Γ or on the zone's boundary is too soft, beside the calculation's noise, to be sure of its frequency or that it's real."]}, "run_times": {"this_property": ["Drawing of randomly displaced supercells: 2 s on 4 vCPUs (Intel Xeon).", "r²SCAN+rVV10 single point, 62 runs: from 9 s (96 atoms, 2 k-points) to 92 s (120 atoms, 12 k-points) on 16 vCPUs, summing to 21 min.", "r²SCAN DFPT permittivity and Born charges with their ground state (24 atoms, 3×3×3 k-mesh, further k-points of its own for the field's response): 43 s on 16 vCPUs (Intel Xeon).", "phono3py and FourPhonon, phonon Boltzmann transport with three-phonon scattering and randomly sampled four-phonon processes, after a fit of force constants to given forces (24 atoms, 189 three-phonon q-points): 2.7 min on 16 vCPUs (AMD EPYC).", "Together these used 6.5 vCPU-hours."]}}